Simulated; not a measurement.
{"formula": "Sc6RhAg", "space_group": "I4/mmm", "property": "electric field gradients and quadrupole couplings", "method": {"name": "r²SCAN", "program": "dft", "known_error": "In our tests on 74 crystals, none a known magnet or with a U, 83 quadrupole couplings lay typically 10% from the measured ones, but small ones can be far off, and in four salts with nearly degenerate d orbitals Fe's Mössbauer splittings were mostly 1.6 to 3 times too large."}, "notes": ["The gradients are for atoms at rest. Vzz is the tensor's principal value of largest size. A coupling is the size of eQVzz/h, for the isotope's tabulated quadrupole moment Q (Stone, IAEA, INDC(NDS)-0833, 2021). A site's number counts its element's sites in the structure's order.", "The gradients are those of the magnetic state, whose order, uneven filling of the orbitals or slight distortion can give a site a gradient or an asymmetry that the structure's symmetry forbids. Where it makes a site's atoms differ, the largest is given. An NQR line leaves out the hyperfine field of that order, which would split it.", "The remaining notes are on the crystal's structure and ground state.", "r²SCAN can give a metal moments that are too large, or that the real one lacks, and can choose the wrong order."], "caution": "Some of these results are doubtful; see the notes after them.", "structure": {"cell": {"a": 4.727, "c": 15.54}, "sites": [["Sc", "4e", 0, 0, 0.2483], ["Sc", "8g", 0, 0.5, 0.1033], ["Rh", "2a", 0, 0, 0], ["Ag", "2b", 0, 0, 0.5]], "relaxed_in": "r²SCAN", "starting_structure": "a calculated one from the Alexandria database"}, "values": {"sites": {"Sc1": {"Vzz_1e21_V_per_m2": 0.59, "asymmetry": 0.0, "Vzz_axis": "along c", "isotope": "45Sc", "quadrupole_coupling_size_MHz": 3.14, "highest_NQR_line_MHz": 0.673}, "Sc2": {"Vzz_1e21_V_per_m2": -0.84, "asymmetry": 0.54, "Vzz_axis": "at right angles to c", "isotope": "45Sc", "quadrupole_coupling_size_MHz": 4.47, "highest_NQR_line_MHz": 0.928}, "Rh": {"Vzz_1e21_V_per_m2": -2.48, "asymmetry": 0.0}, "Ag": {"Vzz_1e21_V_per_m2": -2.89, "asymmetry": 0.0}}}, "ground_state": {"method": "r²SCAN", "program": "dft", "energy_above_hull_meV_per_atom": 82, "magnetic_order": "antiferromagnetic"}, "notes_on_the_results": {"notes": ["At Rh and Ag, a coarser mesh of k-points may change the gradient by up to a quarter, or by 0.04 × 10²¹ V/m² where it is small."]}, "run_times": {"this_property": ["r²SCAN single point with electric field gradients, 2 runs (16 atoms, spin-polarised): 23 s (256 k-points) and 93 s (588 k-points) on 16 vCPUs."]}}